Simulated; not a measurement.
{"material": "amorphous MgO on monolayer MoTe₂", "family": "amorphous insulators on monolayer channels", "design": {"channel": "MoTe2", "host": "Mg", "guest": null, "share": 0.5, "nitrogen": 0}, "what": "one periodic stack of amorphous MgO and monolayer MoTe₂, with two interfaces", "formula": "Mg90Mo12H8O94Te24", "method": "A stack is periodic, with one perfect trigonal prismatic sheet of 12 formula units between the two faces of a film of the insulator. The film was melted and quenched alone by the learned potential PET-MAD, with every mass set to 25 u, and four hydrogens on each face, which extra anions balance (two H₂O in an oxide). Restraints kept it within 21 Å, the anions apart, and each hydrogen on an anion near its face. That potential, with D3's dispersion, laid the sheet on the film and set the stack's height. Then r²SCAN+rVV10 relaxed its atoms for up to about eight steps at Γ, and r²SCAN at one other k-point lined up the sheet and the film's middle by the potentials at their atoms. The insulator's edges are medians over 6 cells of the glass alone, which PET-MAD quenched and r²SCAN relaxed. They are from PBE0 with 1/ε∞ of exact exchange, in one snapshot of PET-MAD's zero-point and 300 K vibrations. The sheet is cut from the 2H crystal, as r²SCAN+rVV10 relaxes that. Its edges are the free sheet's in HSE06, each moved as spin–orbit coupling moves r²SCAN's. The code is our DFT code, but for the crystal, the spin–orbit shifts and the glass's ε∞, which are VASP's.", "check_against_measurements": {"summary": "This method failed its check, against 20 barriers for holes by photoemission on MoS₂ and WS₂ of one or more layers. A change of insulator was 1.31 eV off (root mean square), where 0.5 was allowed and predicting no change gives 1.28. The values were 1.0 eV off, and the worst, one each of TiO₂ and ZnO, 2.5 eV. Three changes of channel on silica were 0.95 eV off, against 0.57. Six conduction edges by internal photoemission were from 0.4 eV too low to 1.4 eV too high. These figures are from before hydrogen was tethered to the anions in the melt. The channel's gap, which the barrier for electrons subtracts, is unchecked, as are the density, the permittivity and the bonds.", "properties": {}}, "caveats": ["The barriers rest on the dipoles of the film's faces, which the potential and the assumed amount of hydrogen set, and the standard errors leave that out. The potential feels no long-range field, and nothing keeps a film unpolarised. So a stack's barriers are for the film's middle, between faces whose own can differ by 2 eV. An insulator that is grown on a sheet may meet it quite differently, and its screening of the sheet's gap isn't included.", "A stack has a gap if r²SCAN gives it over 0.3 eV at its one k-point. The others are averaged in, and the mean is unsound if they are the majority.", "By our own rule, a cell is partly crystallised if its cations' strongest Bragg peak is over half a perfect crystal's. Glassy ones have 0.15 to 0.4 of it, and some lie between.", "The hybrid's gaps of these glasses can miss those of real films by about 2 eV either way. Silica's is 9.9 eV against a measured 8.9 (Afanas'ev and Stesmans, 2000).", "The quick quench leaves defects in some films, such as molecules of water, or silicon with under four anions."], "this_stack": {"electron_barrier_ev": 2.49, "hole_barrier_ev": 1.797, "r2scan_gap_at_one_k_point_ev": 1.078}, "mean_of_all_stacks": {"electron_barrier_ev": 2.377, "hole_barrier_ev": 1.91, "percent_with_a_gap": 100.0}, "partly_crystallised": false, "strongest_bragg_peak_of_the_cations": 0.175, "closest_pair_across_without_hydrogen": {"atoms": "Te–O", "angstrom": 3.17}, "hydrogens_on_no_anion": 0, "quench_ps": 15.9, "structure_from_learned_potential": {"lattice_angstrom": [[12.271, 0.0, 0.0], [-6.135, 10.627, 0.0], [0.0, 0.0, 26.838]], "sites_fractional": [["Mo", 0.1664, 0.6697, 0.0709], ["Te", 0.8322, 0.3383, 0.0034], ["Te", 0.8317, 0.3366, 0.1368], ["Mo", 0.3303, 0.0017, 0.0696], ["Te", 0.9993, 0.6697, 0.0042], ["Te", 0.9992, 0.6694, 0.138], ["Mo", 0.1667, 0.1708, 0.0694], ["Te", 0.8315, 0.835, 0.0036], ["Te", 0.8329, 0.8381, 0.1374], ["Mo", 0.3293, 0.5016, 0.0705], ["Te", 0.9985, 0.17, 0.0026], ["Te", 0.0002, 0.1694, 0.1357], ["Mo", 0.4974, 0.8397, 0.0713], ["Te", 0.1647, 0.5031, 0.0032], ["Te", 0.1637, 0.5008, 0.1377], ["Mo", 0.4996, 0.3404, 0.0697], ["Te", 0.164, 0.0018, 0.0031], ["Te", 0.1655, 0.0044, 0.1368], ["Mo", 0.6662, 0.6701, 0.0713], ["Te", 0.3332, 0.3387, 0.0027], ["Te", 0.3318, 0.3365, 0.137], ["Mo", 0.832, 0.0032, 0.0698], ["Te", 0.4991, 0.6735, 0.0063], ["Te", 0.4954, 0.6686, 0.1367], ["Mo", 0.6656, 0.1717, 0.0698], ["Te", 0.3318, 0.8354, 0.0027], ["Te", 0.331, 0.8378, 0.1382], ["Mo", 0.8313, 0.5041, 0.0707], ["Te", 0.4982, 0.1707, 0.0032], ["Te", 0.4963, 0.1714, 0.1347], ["Mo", 0.9986, 0.8365, 0.0708], ["Te", 0.6666, 0.5056, 0.003], ["Te", 0.6653, 0.5033, 0.1382], ["Mo", 0.9985, 0.3362, 0.07], ["Te", 0.6642, 0.0039, 0.0036], ["Te", 0.6668, 0.0067, 0.1365], ["O", 0.923, 0.2115, 0.8208], ["Mg", 0.8021, 0.5491, 0.8148], ["O", 0.9095, 0.3751, 0.486], ["Mg", 0.7342, 0.6288, 0.6901], ["O", 0.1952, 0.2332, 0.7693], ["Mg", 0.3709, 0.4128, 0.2863], ["O", 0.601, 0.1307, 0.2427], ["Mg", 0.1424, 0.8038, 0.7713], ["Mg", 0.8912, 0.632, 0.3626], ["O", 0.1346, 0.8043, 0.4449], ["O", 0.8287, 0.4764, 0.5552], ["O", 0.9221, 0.7743, 0.5471], ["O", 0.022, 0.2208, 0.4617], ["O", 0.7993, 0.8219, 0.4515], ["O", 0.6558, 0.8145, 0.5548], ["Mg", 0.3673, 0.9947, 0.3129], ["Mg", 0.4249, 0.4077, 0.8697], ["O", 0.4702, 0.957, 0.7182], ["Mg", 0.5595, 0.4864, 0.3514], ["Mg", 0.3894, 0.4336, 0.4266], ["O", 0.8798, 0.6227, 0.6608], ["O", 0.2368, 0.0336, 0.2703], ["O", 0.7079, 0.7398, 0.7397], ["O", 0.7161, 0.0834, 0.4956], ["Mg", 0.5461, 0.1986, 0.6163], ["O", 0.9658, 0.8171, 0.3728], ["Mg", 0.9698, 0.0652, 0.6403], ["Mg", 0.949, 0.7919, 0.4463], ["Mg", 0.5475, 0.6696, 0.5071], ["Mg", 0.1995, 0.2916, 0.6998], ["O", 0.7629, 0.3781, 0.8302], ["Mg", 0.6282, 0.7322, 0.8643], ["Mg", 0.2875, 0.9294, 0.5958], ["Mg", 0.9435, 0.3958, 0.3462], ["O", 0.9146, 0.6642, 0.2861], ["O", 0.7221, 0.9793, 0.771], ["O", 0.8856, 0.1319, 0.5972], ["Mg", 0.2451, 0.5114, 0.3599], ["Mg", 0.5889, 0.2417, 0.8305], ["Mg", 0.3072, 0.6628, 0.5775], ["O", 0.6467, 0.8977, 0.6707], ["Mg", 0.6516, 0.7496, 0.408], ["O", 0.3587, 0.3291, 0.4827], ["Mg", 0.1266, 0.7215, 0.5153], ["O", 0.1575, 0.1338, 0.5488], ["Mg", 0.1166, 0.412, 0.4786], ["O", 0.5752, 0.5257, 0.281], ["Mg", 0.9088, 0.102, 0.7666], ["O", 0.3601, 0.0962, 0.6269], ["Mg", 0.1494, 0.7087, 0.6423], ["Mg", 0.2233, 0.1584, 0.4774], ["Mg", 0.023, 0.1857, 0.5415], ["O", 0.5091, 0.7562, 0.8197], ["O", 0.8609, 0.8707, 0.646], ["Mg", 0.5055, 0.9218, 0.6495], ["O", 0.8053, 0.2588, 0.3833], ["O", 0.3147, 0.0884, 0.432], ["O", 0.8274, 0.4006, 0.2871], ["Mg", 0.1527, 0.951, 0.3985], ["O", 0.3711, 0.604, 0.5217], ["Mg", 0.7429, 0.0547, 0.8388], ["Mg", 0.4624, 0.8851, 0.8305], ["Mg", 0.215, 0.0096, 0.6726], ["O", 0.9598, 0.9614, 0.2891], ["Mg", 0.3734, 0.5835, 0.7968], ["Mg", 0.8953, 0.3532, 0.8076], ["Mg", 0.0631, 0.9535, 0.5325], ["Mg", 0.7621, 0.0096, 0.5514], ["O", 0.0823, 0.3605, 0.3433], ["O", 0.3851, 0.3875, 0.695], ["Mg", 0.7814, 0.2311, 0.2613], ["O", 0.5906, 0.6077, 0.6495], ["Mg", 0.4888, 0.8337, 0.3625], ["Mg", 0.8071, 0.6026, 0.5263], ["O", 0.5876, 0.0707, 0.8233], ["O", 0.9094, 0.0001, 0.5277], ["O", 0.8599, 0.6037, 0.4541], ["Mg", 0.7385, 0.5134, 0.2837], ["Mg", 0.4971, 0.116, 0.4232], ["O", 0.5011, 0.5771, 0.8988], ["Mg", 0.6366, 0.0683, 0.7473], ["Mg", 0.7436, 0.083, 0.3616], ["Mg", 0.8588, 0.7907, 0.788], ["Mg", 0.1346, 0.1217, 0.2857], ["O", 0.2136, 0.9786, 0.7433], ["O", 0.5759, 0.0032, 0.3925], ["O", 0.1105, 0.3812, 0.6929], ["O", 0.1276, 0.8555, 0.6367], ["Mg", 0.5005, 0.36, 0.5258], ["O", 0.0649, 0.9851, 0.4577], ["O", 0.6309, 0.5483, 0.5116], ["O", 0.1923, 0.4863, 0.8021], ["Mg", 0.8015, 0.8232, 0.524], ["Mg", 0.8105, 0.4543, 0.6264], ["O", 0.4039, 0.3585, 0.5853], ["Mg", 0.9832, 0.559, 0.2672], ["Mg", 0.3266, 0.6435, 0.4526], ["Mg", 0.757, 0.105, 0.6487], ["Mg", 0.5828, 0.803, 0.7479], ["O", 0.3402, 0.8104, 0.6217], ["Mg", 0.6166, 0.5783, 0.7784], ["O", 0.9526, 0.2829, 0.2383], ["Mg", 0.5773, 0.0923, 0.5339], ["O", 0.24, 0.3206, 0.8779], ["Mg", 0.6719, 0.783, 0.6254], ["Mg", 0.9712, 0.5298, 0.4454], ["Mg", 0.9223, 0.3136, 0.6939], ["Mg", 0.7825, 0.9261, 0.2884], ["O", 0.716, 0.4872, 0.3587], ["Mg", 0.6531, 0.3276, 0.7226], ["Mg", 0.4132, 0.56, 0.6752], ["O", 0.4564, 0.9915, 0.4836], ["O", 0.9466, 0.4417, 0.7457], ["Mg", 0.9438, 0.5923, 0.7244], ["O", 0.4293, 0.8723, 0.2947], ["Mg", 0.9499, 0.7821, 0.6224], ["O", 0.6316, 0.361, 0.6518], ["Mg", 0.275, 0.1901, 0.6033], ["Mg", 0.3907, 0.3155, 0.7602], ["Mg", 0.3888, 0.0307, 0.7615], ["O", 0.4912, 0.2904, 0.8755], ["O", 0.8983, 0.1181, 0.696], ["O", 0.482, 0.1648, 0.3517], ["O", 0.1157, 0.3732, 0.5522], ["O", 0.1431, 0.5945, 0.4735], ["Mg", 0.0432, 0.8461, 0.301], ["Mg", 0.9774, 0.4513, 0.556], ["O", 0.3124, 0.8545, 0.7963], ["O", 0.2005, 0.8726, 0.3422], ["O", 0.9437, 0.9627, 0.7646], ["O", 0.7292, 0.2129, 0.7044], ["Mg", 0.1176, 0.4299, 0.6235], ["O", 0.1978, 0.9014, 0.5362], ["Mg", 0.852, 0.2166, 0.4513], ["Mg", 0.9591, 0.9698, 0.3616], ["Mg", 0.1395, 0.3154, 0.8203], ["Mg", 0.6739, 0.5038, 0.4399], ["O", 0.4482, 0.4688, 0.8006], ["O", 0.6033, 0.0672, 0.605], ["Mg", 0.5831, 0.9655, 0.2575], ["Mg", 0.2999, 0.6925, 0.2928], ["Mg", 0.3348, 0.7807, 0.7303], ["O", 0.9401, 0.4019, 0.6294], ["O", 0.3835, 0.3641, 0.3571], ["O", 0.1246, 0.6238, 0.577], ["O", 0.2532, 0.4668, 0.4279], ["O", 0.148, 0.1271, 0.6645], ["O", 0.0041, 0.5648, 0.3743], ["Mg", 0.3106, 0.4395, 0.557], ["Mg", 0.2861, 0.9498, 0.4757], ["O", 0.1491, 0.6815, 0.7164], ["O", 0.4935, 0.2218, 0.7652], ["O", 0.1366, 0.5606, 0.2712], ["O", 0.144, 0.1133, 0.3622], ["O", 0.6304, 0.3166, 0.4423], ["O", 0.6403, 0.8054, 0.3397], ["Mg", 0.1199, 0.3878, 0.2694], ["Mg", 0.1671, 0.7261, 0.3862], ["O", 0.2082, 0.2919, 0.2609], ["O", 0.5656, 0.5663, 0.4131], ["Mg", 0.9206, 0.0178, 0.4564], ["Mg", 0.5122, 0.4233, 0.6422], ["Mg", 0.6724, 0.3077, 0.3702], ["Mg", 0.804, 0.9172, 0.7093], ["Mg", 0.0655, 0.225, 0.387], ["O", 0.302, 0.5325, 0.6201], ["O", 0.7325, 0.6642, 0.8343], ["O", 0.7125, 0.507, 0.7463], ["O", 0.9592, 0.7015, 0.7825], ["Mg", 0.3404, 0.1937, 0.3705], ["Mg", 0.5743, 0.9411, 0.4588], ["Mg", 0.5511, 0.6751, 0.2871], ["O", 0.4055, 0.6679, 0.7281], ["O", 0.3679, 0.5724, 0.2993], ["Mg", 0.7333, 0.3446, 0.5045], ["O", 0.5767, 0.2487, 0.5447], ["O", 0.7197, 0.9167, 0.8832], ["O", 0.3073, 0.6951, 0.3742], ["Mg", 0.1315, 0.5122, 0.7401], ["O", 0.7474, 0.0648, 0.29], ["O", 0.6355, 0.8264, 0.2415], ["O", 0.5208, 0.766, 0.4459], ["Mg", 0.1178, 0.0599, 0.753], ["O", 0.8846, 0.063, 0.3889], ["H", 0.9523, 0.2063, 0.2306], ["H", 0.5558, 0.1575, 0.2217], ["H", 0.2561, 0.0479, 0.2352], ["H", 0.6496, 0.8124, 0.2074], ["H", 0.4385, 0.585, 0.9174], ["H", 0.2026, 0.2669, 0.9061], ["H", 0.7631, 0.9391, 0.9146], ["H", 0.4902, 0.2651, 0.9096]]}, "structure_after_r2scan": {"lattice_angstrom": [[12.271, 0.0, 0.0], [-6.135, 10.627, 0.0], [0.0, 0.0, 26.838]], "sites_fractional": [["Mo", 0.2484, 0.726, 0.066], ["Te", 0.8985, 0.3934, 0.9958], ["Te", 0.8986, 0.3963, 0.1365], ["Mo", 0.3806, 0.0424, 0.0662], ["Te", 0.0654, 0.7268, 0.0051], ["Te", 0.0646, 0.726, 0.1266], ["Mo", 0.2484, 0.2252, 0.0667], ["Te", 0.9003, 0.8939, 0.9952], ["Te", 0.8977, 0.8931, 0.1355], ["Mo", 0.3795, 0.5413, 0.0651], ["Te", 0.0663, 0.2278, 0.0058], ["Te", 0.0658, 0.2262, 0.1265], ["Mo", 0.5656, 0.9124, 0.0657], ["Te", 0.2302, 0.5595, 0.9955], ["Te", 0.232, 0.5594, 0.1365], ["Mo", 0.5653, 0.4121, 0.0654], ["Te", 0.2322, 0.0602, 0.9959], ["Te", 0.2309, 0.0587, 0.1368], ["Mo", 0.7497, 0.7266, 0.0647], ["Te", 0.3969, 0.3904, 0.9965], ["Te", 0.3983, 0.3937, 0.1364], ["Mo", 0.8828, 0.0437, 0.065], ["Te", 0.5651, 0.7289, 0.0051], ["Te", 0.5646, 0.7251, 0.123], ["Mo", 0.7497, 0.2283, 0.0666], ["Te", 0.398, 0.8932, 0.9957], ["Te", 0.3985, 0.8925, 0.1362], ["Mo", 0.881, 0.5438, 0.0652], ["Te", 0.5651, 0.2265, 0.006], ["Te", 0.5644, 0.2293, 0.1255], ["Mo", 0.0656, 0.9099, 0.0659], ["Te", 0.7309, 0.5594, 0.9943], ["Te", 0.7321, 0.5609, 0.1357], ["Mo", 0.0649, 0.4106, 0.0664], ["Te", 0.7327, 0.0632, 0.9958], ["Te", 0.7342, 0.0602, 0.1355], ["O", 0.9126, 0.2031, 0.8226], ["Mg", 0.7888, 0.5383, 0.8171], ["O", 0.8981, 0.3646, 0.4871], ["Mg", 0.7181, 0.6173, 0.6918], ["O", 0.1812, 0.2222, 0.7721], ["Mg", 0.3593, 0.4028, 0.2844], ["O", 0.6059, 0.1134, 0.2301], ["Mg", 0.1271, 0.7925, 0.7713], ["Mg", 0.8686, 0.615, 0.3673], ["O", 0.1206, 0.7894, 0.4428], ["O", 0.8138, 0.4647, 0.5554], ["O", 0.9086, 0.761, 0.5466], ["O", 0.0076, 0.2094, 0.4632], ["O", 0.784, 0.809, 0.4535], ["O", 0.6418, 0.8042, 0.5559], ["Mg", 0.3586, 0.9825, 0.317], ["Mg", 0.4112, 0.4013, 0.8719], ["O", 0.4585, 0.9481, 0.7202], ["Mg", 0.5466, 0.4682, 0.3493], ["Mg", 0.3761, 0.4168, 0.4235], ["O", 0.8639, 0.6119, 0.6621], ["O", 0.277, 0.0855, 0.2854], ["O", 0.6944, 0.7301, 0.7419], ["O", 0.7012, 0.0709, 0.4973], ["Mg", 0.5293, 0.1876, 0.6176], ["O", 0.946, 0.8027, 0.3736], ["Mg", 0.9535, 0.0553, 0.6407], ["Mg", 0.9339, 0.7807, 0.4472], ["Mg", 0.5333, 0.659, 0.5081], ["Mg", 0.1819, 0.2759, 0.7012], ["O", 0.7506, 0.3687, 0.8346], ["Mg", 0.6149, 0.7241, 0.866], ["Mg", 0.2692, 0.9189, 0.5974], ["Mg", 0.925, 0.3708, 0.3485], ["O", 0.8949, 0.6447, 0.2882], ["O", 0.7093, 0.9702, 0.7724], ["O", 0.8723, 0.1244, 0.5978], ["Mg", 0.2321, 0.497, 0.3587], ["Mg", 0.576, 0.2323, 0.8325], ["Mg", 0.2917, 0.6547, 0.5798], ["O", 0.6305, 0.8854, 0.6727], ["Mg", 0.6402, 0.735, 0.4082], ["O", 0.3567, 0.3092, 0.4766], ["Mg", 0.1133, 0.7086, 0.5147], ["O", 0.1507, 0.125, 0.5444], ["Mg", 0.1031, 0.3999, 0.48], ["O", 0.5656, 0.5107, 0.2789], ["Mg", 0.8963, 0.0934, 0.7676], ["O", 0.3431, 0.0866, 0.6282], ["Mg", 0.1294, 0.6974, 0.6431], ["Mg", 0.2148, 0.1436, 0.4734], ["Mg", 0.0142, 0.1752, 0.5415], ["O", 0.496, 0.7486, 0.8222], ["O", 0.8451, 0.8599, 0.6468], ["Mg", 0.4915, 0.9127, 0.651], ["O", 0.7918, 0.2423, 0.387], ["O", 0.301, 0.0673, 0.4271], ["O", 0.8216, 0.3807, 0.2882], ["Mg", 0.1368, 0.9359, 0.3974], ["O", 0.3567, 0.5951, 0.5234], ["Mg", 0.7304, 0.0432, 0.8404], ["Mg", 0.4477, 0.8771, 0.8293], ["Mg", 0.1921, 0.0037, 0.6736], ["O", 0.9519, 0.9504, 0.2889], ["Mg", 0.3586, 0.5763, 0.7986], ["Mg", 0.8826, 0.3444, 0.8109], ["Mg", 0.0518, 0.9433, 0.5321], ["Mg", 0.7512, 0.9998, 0.5526], ["O", 0.0678, 0.3444, 0.3412], ["O", 0.3689, 0.3768, 0.697], ["Mg", 0.778, 0.2159, 0.259], ["O", 0.5745, 0.597, 0.6515], ["Mg", 0.4766, 0.8161, 0.3648], ["Mg", 0.7932, 0.5899, 0.5247], ["O", 0.576, 0.0619, 0.8257], ["O", 0.8985, 0.9886, 0.5295], ["O", 0.8455, 0.5903, 0.4509], ["Mg", 0.7272, 0.492, 0.284], ["Mg", 0.4855, 0.1056, 0.4249], ["O", 0.4863, 0.572, 0.9026], ["Mg", 0.6248, 0.0602, 0.749], ["Mg", 0.7293, 0.068, 0.3638], ["Mg", 0.8428, 0.7798, 0.7902], ["Mg", 0.1271, 0.1171, 0.2883], ["O", 0.1984, 0.9704, 0.7445], ["O", 0.5614, 0.9859, 0.3935], ["O", 0.0952, 0.3696, 0.6962], ["O", 0.1103, 0.8466, 0.6381], ["Mg", 0.4866, 0.3483, 0.5258], ["O", 0.0511, 0.9711, 0.4568], ["O", 0.6171, 0.5374, 0.511], ["O", 0.178, 0.4783, 0.8047], ["Mg", 0.7881, 0.8119, 0.5258], ["Mg", 0.7945, 0.4445, 0.6269], ["O", 0.3896, 0.3513, 0.5847], ["Mg", 0.9802, 0.5499, 0.2832], ["Mg", 0.3115, 0.6285, 0.4527], ["Mg", 0.7438, 0.0973, 0.6497], ["Mg", 0.5692, 0.7948, 0.7488], ["O", 0.3234, 0.8007, 0.625], ["Mg", 0.6028, 0.5686, 0.7808], ["O", 0.9432, 0.2639, 0.2296], ["Mg", 0.5611, 0.0786, 0.5358], ["O", 0.226, 0.3119, 0.8802], ["Mg", 0.6557, 0.7722, 0.627], ["Mg", 0.9587, 0.5164, 0.4442], ["Mg", 0.9073, 0.3056, 0.6966], ["Mg", 0.7724, 0.9152, 0.2889], ["O", 0.7004, 0.4659, 0.3581], ["Mg", 0.6373, 0.3175, 0.7235], ["Mg", 0.3968, 0.5495, 0.6779], ["O", 0.4427, 0.9778, 0.4847], ["O", 0.9323, 0.4328, 0.7489], ["Mg", 0.9274, 0.5813, 0.7261], ["O", 0.4185, 0.862, 0.296], ["Mg", 0.9329, 0.7706, 0.6227], ["O", 0.6153, 0.3509, 0.6529], ["Mg", 0.2607, 0.1807, 0.6009], ["Mg", 0.377, 0.3077, 0.7621], ["Mg", 0.3743, 0.022, 0.7611], ["O", 0.4795, 0.285, 0.877], ["O", 0.8827, 0.1057, 0.6971], ["O", 0.4822, 0.1545, 0.3527], ["O", 0.1032, 0.3628, 0.5541], ["O", 0.1294, 0.581, 0.4725], ["Mg", 0.0107, 0.821, 0.3035], ["Mg", 0.9638, 0.4408, 0.5576], ["O", 0.2968, 0.8451, 0.7963], ["O", 0.179, 0.8582, 0.3371], ["O", 0.9307, 0.9534, 0.7691], ["O", 0.7156, 0.2052, 0.7065], ["Mg", 0.1011, 0.4159, 0.6264], ["O", 0.1847, 0.8881, 0.5356], ["Mg", 0.8382, 0.2036, 0.4541], ["Mg", 0.9472, 0.9605, 0.3625], ["Mg", 0.1246, 0.3071, 0.8223], ["Mg", 0.6546, 0.485, 0.4403], ["O", 0.4335, 0.4612, 0.8029], ["O", 0.5885, 0.0576, 0.6072], ["Mg", 0.5733, 0.9538, 0.2604], ["Mg", 0.2922, 0.6809, 0.2921], ["Mg", 0.3195, 0.7714, 0.7292], ["O", 0.9266, 0.3945, 0.6317], ["O", 0.3699, 0.3484, 0.3536], ["O", 0.11, 0.6151, 0.577], ["O", 0.2392, 0.4511, 0.4272], ["O", 0.1334, 0.1244, 0.6589], ["O", 0.989, 0.5493, 0.3699], ["Mg", 0.2966, 0.4357, 0.5616], ["Mg", 0.2723, 0.934, 0.4744], ["O", 0.1326, 0.6712, 0.7174], ["O", 0.4789, 0.2122, 0.7673], ["O", 0.1302, 0.5497, 0.2687], ["O", 0.1275, 0.1032, 0.3639], ["O", 0.62, 0.3029, 0.4442], ["O", 0.6325, 0.7938, 0.3398], ["Mg", 0.1036, 0.3733, 0.2667], ["Mg", 0.1533, 0.714, 0.3835], ["O", 0.1972, 0.2828, 0.2576], ["O", 0.5533, 0.5514, 0.4102], ["Mg", 0.9075, 0.0052, 0.4577], ["Mg", 0.4947, 0.4121, 0.6431], ["Mg", 0.6601, 0.2906, 0.3724], ["Mg", 0.7902, 0.9076, 0.7108], ["Mg", 0.0527, 0.2138, 0.3888], ["O", 0.2853, 0.5246, 0.6231], ["O", 0.7176, 0.6527, 0.8372], ["O", 0.6978, 0.4961, 0.7486], ["O", 0.9446, 0.6924, 0.7841], ["Mg", 0.3287, 0.1755, 0.3627], ["Mg", 0.5602, 0.9268, 0.46], ["Mg", 0.5451, 0.6632, 0.2875], ["O", 0.3909, 0.6592, 0.7305], ["O", 0.3619, 0.5635, 0.2993], ["Mg", 0.7194, 0.3297, 0.5062], ["O", 0.5616, 0.2363, 0.5462], ["O", 0.7182, 0.9074, 0.8839], ["O", 0.2918, 0.6806, 0.3729], ["Mg", 0.1164, 0.5029, 0.7425], ["O", 0.7386, 0.0546, 0.2918], ["O", 0.6234, 0.8178, 0.2416], ["O", 0.5053, 0.7506, 0.4447], ["Mg", 0.1066, 0.046, 0.7675], ["O", 0.8709, 0.05, 0.3902], ["H", 0.9509, 0.191, 0.2227], ["H", 0.5538, 0.1444, 0.2172], ["H", 0.3299, 0.1417, 0.2596], ["H", 0.6257, 0.7993, 0.2068], ["H", 0.4201, 0.5833, 0.9162], ["H", 0.1859, 0.2709, 0.9108], ["H", 0.7837, 0.9307, 0.9082], ["H", 0.4893, 0.2677, 0.9113]]}, "definitions": "The barrier for holes is the channel's valence edge less the insulator's, and that for electrons is the insulator's conduction edge less the channel's. By our own rule, the glass's valence edge passes over one filled level for every 20 anions, which in oxides usually puts it 0.2 to 0.7 eV under the highest, and with nitrogen can put it further. Its conduction edge passes over up to as many empty levels that are spread over fewer than ten atoms.", "run_times": ["r²SCAN and HSE06 on the channel in our DFT code, 2 runs (3 to 12 atoms): 17 to 235 s each on 16 vCPUs (AMD EPYC, Intel Xeon).", "melt, quench and vibrations of the glass with PET-MAD, 6 runs (132 atoms): 2,167 to 2,276 s each on 4 vCPUs (AMD EPYC).", "r²SCAN relaxation of the glass in our DFT code, 6 runs (132 atoms): 111 to 925 s each on 16 vCPUs (AMD EPYC, Intel Xeon).", "levels of the glass in our DFT code, once with HSE06 and twice with dielectric-dependent PBE0, 6 runs (132 atoms): 323 to 548 s each on 16 vCPUs (AMD EPYC).", "melt and quench of the film with PET-MAD, 16 runs (192 atoms): 2,750 to 3,723 s each on 4 vCPUs (AMD EPYC).", "relaxation of the sheet on the film with PET-MAD and D3, 16 runs (228 atoms): 575 to 1,003 s each on 4 vCPUs (AMD EPYC).", "r²SCAN+rVV10 relaxation of the stack in our DFT code, 16 runs (228 atoms): 122 to 346 s each on 16 vCPUs (AMD EPYC, Intel Xeon)."]}